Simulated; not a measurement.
{"formula": "Nd2CuO4", "space_group": "I4/mmm", "property": "the electronic and static permittivities, Born charges and optical vibrations at Γ", "method": {"name": "the dielectric response, starting from the crystal as relaxed in r²SCAN0", "program": "our DFT code", "run_in": "r²SCAN, with HSE06's ε∞", "as_run": ["A magnet's response isn't set up here in r²SCAN0, so the crystal was relaxed again in r²SCAN. Its cell is then 1.2% larger, and its gap on the k-mesh is 0.37 eV."], "in_general": "Perturbation theory gives the electronic permittivity and, except in most magnets, the Born charges. Where it can't take the ground state's functional, another stands in. Harmonic vibrations give the ions' part. Against measurements, r²SCAN's electronic permittivity was typically 5% off (HSE06's 2%), at worst 31% high or 66% low, and the top frequency 3%. Across 120 crystals, r²SCAN's static permittivity was typically 4% off below 20, and 21% above. Our DFT code gives the electrons' response and force constants. A repeat uses VASP. Our own scripts take slopes where runs give only forces or Berry phases, impose symmetry and sum rules, find the modes, and apply Gonze and Lee's formulas.", "caveats": ["Our DFT code calculated the vibrations at Γ and the Born charges in r²SCAN, from the forces and the Berry phases with atoms moved, for the relaxed crystal, in its magnetic order and averaged over that order's domains. Perturbation theory here doesn't take that functional with spin, so the electronic permittivity is HSE06's, on the same structure. In our tests HSE06's electronic permittivity was 5% below the measured one in MnO, and 7 to 25% below PBEsol+U's in four oxides.", "Our PAW files hold the 4f electrons of Nd in the core, as those of a trivalent ion, so its 4f moments and levels are left out unless a method treats that shell by name."]}, "notes": ["A magnet's response isn't set up here in r²SCAN0, so the crystal was relaxed again in r²SCAN. Its cell is then 1.2% larger, and its gap on the k-mesh is 0.37 eV.", "Our DFT code calculated the vibrations at Γ and the Born charges in r²SCAN, from the forces and the Berry phases with atoms moved, for the relaxed crystal, in its magnetic order and averaged over that order's domains. Perturbation theory here doesn't take that functional with spin, so the electronic permittivity is HSE06's, on the same structure. In our tests HSE06's electronic permittivity was 5% below the measured one in MnO, and 7 to 25% below PBEsol+U's in four oxides."], "values": {"electronic_permittivity": "4.72 (in HSE06, on the structure from r²SCAN)", "static_permittivity": 16.3, "refractive_index": "2.172 (in HSE06, on the structure from r²SCAN)", "birefringence": "0.268 (in HSE06, on the structure from r²SCAN)", "lowest_optical_vibration_at_Γ_in_cm⁻¹": "123 (in r²SCAN)", "highest_vibration_at_Γ_without_the_longitudinal_shift_in_cm⁻¹": "513 (in r²SCAN)", "highest_vibration_at_Γ_with_the_longitudinal_shift_in_cm⁻¹": 622}, "structure": {"cell": {"a": 3.938, "c": 12.184}, "sites": [["Nd", "4e", 0, 0, 0.3514], ["Cu", "2a", 0, 0, 0], ["O", "4c", 0, 0.5, 0], ["O", "4d", 0, 0.5, 0.25]], "relaxed_in": "r²SCAN0", "starting_structure": "a measured one from the Crystallography Open Database"}, "notes_on_the_results": {"notes": ["Electronic permittivity ε∞, with the ions held: 5.09 in the plane of a and b and 3.96 along c, with a mean of 4.72. Well below the gap and above the vibrations, the mean gives a refractive index of 2.172, and the birefringence is 0.268, with the lower index for a field along c.", "Born charges in e, as means over directions: Nd +4.00, Cu +2.03 (principal values +0.52, +2.79 and +2.79), O1 −2.39 (principal values −3.24, −2.06 and −1.87), O2 −2.63 (principal values −2.80, −2.80 and −2.29).", "Static permittivity, with the ions free and the cell held: 17.9 in the plane of a and b and 13.0 along c, with a mean of 16.3. Of the 11.6 that the ions add to the mean, 4.28 comes from the vibration at 292 cm⁻¹ (kinetic energy 80% O and 18% Cu), 2.31 from that at 273 cm⁻¹ (84% O) and 2.23 from that at 123 cm⁻¹ (53% Cu, 26% O and 22% Nd). The polar vibrations' mean frequency, weighted by what each adds and taken over inverse squares, is 206 cm⁻¹.", "Optical vibrations at Γ, without the longitudinal shift, in cm⁻¹: 123* (×2), 124 (×2), 135*, 231, 273, 273*, 292* (×2), 347, 364* (×2), 488* (×2), 511*, 513 (×2). Those marked * are infrared-active. The lowest one's kinetic energy is 53% Cu, 26% O and 22% Nd, and the highest one's 99% O. With the field that a long polar wave brings, the highest frequency in any direction is 622 cm⁻¹, and that vibration's kinetic energy is 85% O.", "For comparison, the crystal was relaxed again and calculated wholly in PBEsol, with a U of 7 eV on Cu. Its volume there is 1.4% smaller. That gives a mean electronic permittivity of 6.92 and a static one of 19.1, with the lowest vibration at 122 cm⁻¹."]}, "run_times": {"this_calculation": ["Our DFT code, r²SCAN single point (14 atoms, 48 k-points, spin-polarised): 24 s on 4 vCPUs (AMD EPYC).", "Our DFT code, r²SCAN single point, 2 runs (14 atoms, spin-polarised): 13 s (256 k-points) and 14 s (200 k-points) on 16 vCPUs (AMD EPYC).", "Our DFT code, r²SCAN relaxation (14 atoms, 120 k-points, spin-polarised, 7 steps): 1.9 min on 16 vCPUs (Intel Xeon).", "Our DFT code, r²SCAN single point with band energies, 3 runs (14 atoms, 200 k-points, spin-polarised): from 13 s (bands at 54 k-points) to 20 s (bands at 128 k-points) on 16 vCPUs (AMD EPYC), summing to 51 s.", "Our DFT code, r²SCAN finite-difference Γ-point phonons with their ground state (14 atoms, 128 k-points, spin-polarised): 5.3 min on 16 vCPUs (AMD EPYC).", "Our DFT code, r²SCAN single point with Berry-phase polarisation, 10 runs (14 atoms, 7×7×7 k-mesh, spin-polarised): 39 s to 4.4 min each on 16 vCPUs, summing to 21 min.", "Our DFT code, HSE06 single point (14 atoms, 48 k-points, spin-polarised): 3.7 min on 16 vCPUs (Intel Xeon).", "Our DFT code, HSE06 DFPT permittivity and Born charges with their ground state (14 atoms, 48 k-points, spin-polarised): 9.8 min on 32 vCPUs (Intel Xeon).", "Our DFT code, PBEsol+U single point, 6 runs (14 atoms, spin-polarised): from 6 s (36 k-points, light settings) to 22 s (256 k-points) on 4 vCPUs (AMD EPYC), summing to 67 s.", "Our DFT code, PBEsol+U search for the lowest filling of the orbitals, 2 runs (14 atoms, 3×3×3 k-mesh, spin-polarised, light settings): 5 to 7 s each on 4 vCPUs (AMD EPYC).", "Our DFT code, PBEsol+U relaxation (14 atoms, 120 k-points, spin-polarised, 6 steps): 21 s on 16 vCPUs (AMD EPYC).", "Our DFT code, PBEsol+U single point with band energies, 3 runs (14 atoms, 200 k-points, spin-polarised): from 5 s (bands at 33 k-points) to 8 s (bands at 128 k-points) on 16 vCPUs (AMD EPYC), summing to 18 s.", "Our DFT code, PBEsol+U DFPT Γ-point phonons, permittivity and Born charges with their ground state (14 atoms, 200 k-points, 800-point k-mesh for the field's response in a reduced basis, spin-polarised): 8.4 min on 16 vCPUs (AMD EPYC).", "Together these used 17 vCPU-hours."]}}